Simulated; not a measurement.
{"material": "amorphous SiO₂/largely crystalline HfO₂ with an oxide layer of 75% Ge and 25% Zr", "family": "dipole layers between amorphous silica and largely crystalline hafnia", "design": {"dopant": "Zr", "codopant": "Ge", "share": 75}, "added_cations_1e14_per_cm2": {"Ge": 5.44, "Zr": 1.81}, "method": "Learned potentials made this structure. NEP89 quenched the two films, and PET-MAD relaxed them, and then, with every mass set to 25 u, melted the middle of the stack at 5000 K, held it at 3200 K for 4.5 ps, cooled it to 1400 K in 9 ps and then to 100 K, and relaxed it. r²SCAN at 500 eV (PAW, Γ point, dipole correction) then relaxed it for up to 12 steps, towards 0.12 eV/Å. Atoms tagged 0 stayed where the potentials put them, and those tagged 2 moved as one body. The undoped stacks' and crystalline oxides' values were calculated beforehand in the DFT code, with the same PAW files. A threshold shift is the vacuum step of a blank, which is the same stack with a layer of HfO₂, less this stack's.", "check_against_measurements": "This method missed its check: for six elements, differences between mean shifts were 0.32 V off, where 0.25 was allowed and predicting no change gives 0.44. That supports a large change's direction, and not its size. The other quantities are unchecked. No measured shift was compared for Ge. No measured shift was compared for Zr.", "limits": "There is no silicon channel, gate metal or fixed charge, and the layer was put at the interface by hand. The potentials have no explicit long-range electrostatics. PET-MAD's energies favour large dipoles more than r²SCAN's do, so it probably exaggerates differences between layers. The slab's free faces can set its gap. The melt's height is fixed by an assumed volume for each oxide, which the added thickness mostly repeats.", "note": "This is one small glass. Its step scatters from glass to glass by 0.6 to 1.2 V, depending on the layer, so only the mean of many is a prediction. A state's shares are as the DFT code divides it among the atoms, and another division would give other shares.", "zero_of_the_shifts": "The blank only adds HfO₂ to HfO₂, which should shift nothing, yet its vacuum step lies 0.26 ± 0.05 V from that of the stack with no layer, for an unknown cause. So the zero of these shifts is unsure by about that much, and those from the blank were mostly more negative than the measured ones. This layer's mean shift is negative from the blank and positive from the stack with no layer, so the calculation doesn't show which way it moves a threshold.", "threshold_shift_of_all_cells_V": {"mean": -0.076, "standard_error": 0.07, "cells": 124, "mean_from_the_stack_with_no_layer": 0.179}, "r2SCAN": {"vacuum_step_hafnia_less_silica_eV": -1.993, "slab_gap_eV": 4.24, "highest_filled_state_shares": {"O": 0.96, "Si": 0.04, "Hf": 0.0, "Ge": 0.0, "Zr": 0.0}, "lowest_empty_state_shares": {"O": 0.44, "Si": 0.0, "Hf": 0.44, "Ge": 0.08, "Zr": 0.03}, "threshold_shift_V": 0.298, "largest_force_left_eV_per_angstrom": 0.08, "dopants": {"Ge": {"effective_coordination_number": 3.92, "oxygen_bond_angstrom": 1.756, "share_of_its_oxygens_on_Si": 0.25, "share_of_its_oxygens_on_Hf": 0.5}, "Zr": {"effective_coordination_number": 4.95, "oxygen_bond_angstrom": 2.074, "share_of_its_oxygens_on_Si": 0.08, "share_of_its_oxygens_on_Hf": 0.75}}, "Si_O_Si_bridges": 44, "oxygens_on_one_Si": 8, "O_O_bonds": 0}, "structure_from_the_learned_potentials": {"cell_angstrom": [10.5, 10.5, 29.0], "elements": "O O O O O Si Si O O O O O O O Si O O Si O O O Si Si Si Si O O Si O O O Si O Si O O O O O O O Si O O O Si O Si O O Si Si O O Si O Si O O Si Si O O O Si O Si O O Si O Si O O O O Hf Hf O Hf Hf O O O O O O O O Hf O O Hf Hf O Hf O Hf Hf O O O Hf O Hf Hf O Hf O Hf O O O O Hf O Hf Hf O Hf O Hf O Hf O O O O O O O O O O O O O O O Hf Hf Hf O O Ge O O Ge O Zr Ge O O O O O O Ge O Ge O O O Ge O O Zr O", "tags": "000100001100000111100001011101001111100100100110101111101101001110011110211212212211111222212122211111211222112122121222111211122212112221212112111111111111111111111111", "positions_angstrom": [[8.595, 2.858, 5.12], [7.49, 2.323, 7.43], [4.572, 2.184, 7.714], [4.44, 4.331, 12.082], [8.938, 7.068, 8.371], [7.246, 3.088, 6.021], [4.482, 1.883, 6.125], [7.182, 4.684, 6.303], [8.009, 5.883, 13.284], [4.715, 0.077, 9.427], [0.291, 10.341, 7.784], [3.583, 8.041, 5.668], [9.866, 8.601, 6.078], [5.073, 6.066, 6.232], [10.054, 2.414, 5.722], [0.504, 1.125, 11.567], [10.116, 3.423, 10.705], [4.929, 1.687, 9.258], [3.888, 2.54, 10.163], [5.875, 2.416, 5.441], [7.478, 7.368, 6.27], [3.532, 6.531, 6.272], [8.811, 2.454, 8.352], [2.986, 8.174, 11.896], [6.568, 6.095, 6.806], [8.317, 2.022, 11.906], [2.262, 0.232, 10.023], [4.383, 1.404, 13.353], [2.935, 6.519, 7.792], [3.565, 5.034, 9.702], [10.207, 0.818, 5.384], [3.209, 9.513, 6.255], [1.961, 4.019, 11.45], [8.89, 9.484, 11.627], [2.153, 9.53, 12.335], [3.044, 1.43, 12.406], [9.038, 1.195, 9.288], [2.65, 5.409, 5.458], [6.499, 6.269, 8.427], [6.392, 1.883, 9.998], [4.184, 0.282, 5.88], [2.167, 3.931, 5.999], [0.969, 5.51, 9.555], [8.343, 9.506, 7.897], [10.048, 2.59, 7.332], [8.036, 5.753, 9.011], [5.756, 1.316, 12.494], [9.527, 10.202, 8.794], [8.518, 4.18, 8.745], [0.786, 3.398, 5.296], [3.477, 3.928, 10.859], [1.972, 0.484, 11.598], [9.785, 9.495, 10.23], [3.214, 8.338, 10.282], [0.58, 4.705, 10.919], [2.064, 4.099, 7.634], [3.342, 9.699, 9.39], [2.289, 4.702, 14.227], [1.741, 9.798, 5.66], [9.925, 2.298, 11.88], [8.673, 8.107, 7.102], [3.147, 9.31, 7.858], [2.258, 6.969, 12.675], [4.569, 7.999, 12.363], [8.781, 6.347, 11.938], [3.262, 2.797, 5.594], [2.335, 5.307, 8.704], [8.716, 7.933, 11.956], [7.459, 10.191, 11.261], [6.976, 1.236, 11.403], [9.479, 10.128, 12.998], [0.245, 10.005, 6.194], [3.982, 2.724, 23.814], [2.773, 3.048, 19.43], [5.182, 2.772, 20.272], [1.54, 2.723, 23.874], [9.106, 1.123, 19.826], [2.689, 4.472, 23.448], [9.189, 7.972, 21.86], [0.899, 9.692, 18.158], [0.101, 6.222, 22.35], [9.23, 9.727, 23.81], [5.116, 6.249, 20.287], [4.183, 0.182, 14.372], [1.799, 6.371, 16.558], [4.809, 9.749, 20.121], [10.338, 6.163, 20.292], [9.229, 2.726, 23.812], [6.788, 2.724, 23.867], [2.688, 0.972, 23.448], [6.469, 0.975, 22.049], [7.952, 5.992, 19.445], [7.935, 4.474, 23.441], [4.089, 4.559, 19.723], [1.54, 9.72, 23.873], [0.103, 2.724, 22.344], [9.192, 0.98, 21.856], [9.903, 9.644, 14.901], [3.904, 1.093, 19.658], [7.627, 8.313, 18.423], [7.633, 6.276, 16.184], [5.599, 4.501, 18.274], [2.688, 7.971, 23.45], [7.715, 3.782, 14.944], [0.713, 3.475, 14.959], [5.351, 6.224, 22.34], [6.465, 4.475, 22.05], [7.936, 7.973, 23.442], [4.36, 2.744, 14.291], [6.517, 2.646, 18.583], [3.941, 0.975, 21.862], [2.418, 8.611, 18.784], [6.789, 6.225, 23.865], [3.982, 9.727, 23.819], [9.133, 7.736, 19.709], [3.94, 7.978, 21.863], [4.057, 7.926, 19.554], [7.938, 0.975, 23.439], [1.217, 0.973, 22.058], [0.104, 9.722, 22.343], [0.052, 7.616, 18.232], [9.259, 4.42, 19.664], [10.304, 5.736, 11.915], [5.351, 2.724, 22.341], [7.932, 2.853, 20.062], [10.19, 5.206, 15.093], [10.475, 2.731, 20.168], [1.215, 4.475, 22.062], [1.542, 6.222, 23.88], [3.984, 6.224, 23.816], [0.888, 9.845, 16.204], [6.79, 9.725, 23.868], [10.062, 9.648, 20.032], [2.17, 0.693, 18.737], [9.186, 4.48, 21.857], [3.938, 4.478, 21.86], [9.23, 6.223, 23.821], [10.231, 1.02, 18.194], [1.217, 7.968, 22.061], [6.992, 10.031, 17.396], [5.35, 9.725, 22.344], [6.662, 6.323, 17.906], [5.924, 8.355, 14.738], [6.467, 7.975, 22.051], [1.233, 6.209, 18.192], [3.405, 8.018, 14.929], [7.994, 5.866, 10.618], [3.949, 4.338, 13.757], [2.674, 6.003, 19.228], [1.495, 6.743, 14.634], [8.307, 2.766, 16.227], [10.459, 2.891, 13.268], [7.38, 0.558, 19.071], [8.333, 9.721, 16.016], [1.881, 2.867, 16.447], [0.371, 4.615, 18.279], [4.949, 5.628, 14.412], [4.572, 9.351, 15.378], [4.97, 1.493, 18.14], [4.81, 7.283, 13.926], [5.079, 9.796, 16.922], [9.871, 2.197, 15.824], [5.045, 7.378, 17.925], [8.403, 5.4, 14.901], [7.098, 1.624, 16.729], [8.268, 3.726, 17.75], [1.227, 2.535, 18.237], [10.385, 7.806, 14.517]]}, "structure_after_r2SCAN": {"cell_angstrom": [10.5, 10.5, 29.0], "elements": "O O O O O Si Si O O O O O O O Si O O Si O O O Si Si Si Si O O Si O O O Si O Si O O O O O O O Si O O O Si O Si O O Si Si O O Si O Si O O Si Si O O O Si O Si O O Si O Si O O O O Hf Hf O Hf Hf O O O O O O O O Hf O O Hf Hf O Hf O Hf Hf O O O Hf O Hf Hf O Hf O Hf O O O O Hf O Hf Hf O Hf O Hf O Hf O O O O O O O O O O O O O O O Hf Hf Hf O O Ge O O Ge O Zr Ge O O O O O O Ge O Ge O O O Ge O O Zr O", "tags": "000100001100000111100001011101001111100100100110101111101101001110011110211212212211111222212122211111211222112122121222111211122212112221212112111111111111111111111111", "positions_angstrom": [[8.595, 2.858, 5.12], [7.49, 2.323, 7.43], [4.572, 2.184, 7.714], [4.478, 4.32, 12.065], [8.938, 7.068, 8.371], [7.246, 3.088, 6.021], [4.482, 1.883, 6.125], [7.182, 4.684, 6.303], [8.077, 5.881, 13.324], [4.712, 0.07, 9.441], [0.291, 10.341, 7.784], [3.583, 8.041, 5.668], [9.866, 8.601, 6.078], [5.073, 6.066, 6.232], [10.054, 2.414, 5.722], [0.53, 1.108, 11.627], [10.173, 3.388, 10.653], [4.946, 1.676, 9.248], [3.927, 2.538, 10.166], [5.875, 2.416, 5.441], [7.478, 7.368, 6.27], [3.532, 6.531, 6.272], [8.811, 2.454, 8.352], [2.977, 8.148, 11.868], [6.568, 6.095, 6.806], [8.357, 2.023, 11.88], [2.265, 0.254, 10.025], [4.43, 1.39, 13.322], [2.935, 6.519, 7.792], [3.578, 5.034, 9.689], [10.207, 0.818, 5.384], [3.209, 9.513, 6.255], [1.993, 4.02, 11.444], [8.93, 9.468, 11.648], [2.234, 9.544, 12.341], [3.064, 1.455, 12.416], [9.038, 1.193, 9.284], [2.65, 5.409, 5.458], [6.499, 6.269, 8.427], [6.424, 1.851, 9.971], [4.184, 0.282, 5.88], [2.167, 3.931, 5.999], [0.981, 5.523, 9.564], [8.343, 9.506, 7.897], [10.048, 2.59, 7.332], [8.034, 5.752, 9.016], [5.795, 1.334, 12.461], [9.527, 10.202, 8.794], [8.513, 4.176, 8.758], [0.786, 3.398, 5.296], [3.505, 3.927, 10.844], [2.006, 0.488, 11.607], [9.806, 9.512, 10.239], [3.171, 8.34, 10.256], [0.605, 4.689, 10.91], [2.064, 4.099, 7.634], [3.33, 9.707, 9.384], [2.388, 4.707, 14.229], [1.741, 9.798, 5.66], [9.96, 2.306, 11.86], [8.673, 8.107, 7.102], [3.147, 9.31, 7.858], [2.187, 6.997, 12.663], [4.563, 7.842, 12.243], [8.801, 6.329, 11.939], [3.262, 2.797, 5.594], [2.335, 5.307, 8.704], [8.755, 7.913, 11.943], [7.497, 10.181, 11.294], [7.016, 1.23, 11.381], [9.514, 10.072, 13.046], [0.245, 10.005, 6.194], [4.23, 2.675, 23.827], [3.092, 2.985, 19.349], [5.429, 2.713, 20.272], [1.788, 2.674, 23.888], [9.416, 1.086, 19.835], [2.938, 4.423, 23.462], [9.438, 7.923, 21.873], [1.13, 9.666, 18.145], [0.349, 6.173, 22.363], [9.478, 9.678, 23.824], [5.386, 6.206, 20.29], [4.267, 0.125, 14.288], [1.995, 6.39, 16.569], [5.034, 9.68, 20.147], [10.593, 6.138, 20.304], [9.478, 2.678, 23.826], [7.036, 2.676, 23.881], [2.937, 0.923, 23.461], [6.718, 0.926, 22.063], [8.221, 5.944, 19.449], [8.184, 4.425, 23.455], [4.348, 4.518, 19.729], [1.788, 9.672, 23.886], [0.351, 2.675, 22.358], [9.44, 0.932, 21.87], [9.93, 9.593, 14.959], [4.154, 1.027, 19.677], [7.772, 8.289, 18.518], [7.788, 6.265, 16.236], [5.855, 4.438, 18.307], [2.937, 7.922, 23.464], [7.85, 3.781, 15.003], [0.82, 3.443, 14.909], [5.599, 6.176, 22.353], [6.713, 4.426, 22.064], [8.184, 7.924, 23.456], [4.416, 2.711, 14.288], [6.816, 2.594, 18.646], [4.19, 0.926, 21.876], [2.605, 8.546, 18.826], [7.037, 6.176, 23.879], [4.23, 9.678, 23.833], [9.342, 7.71, 19.72], [4.189, 7.929, 21.876], [4.25, 7.868, 19.582], [8.187, 0.926, 23.453], [1.466, 0.924, 22.072], [0.353, 9.673, 22.357], [0.241, 7.59, 18.243], [9.535, 4.393, 19.669], [10.308, 5.695, 11.904], [5.6, 2.675, 22.354], [8.213, 2.822, 20.106], [10.312, 5.163, 15.132], [10.765, 2.702, 20.18], [1.464, 4.426, 22.076], [1.79, 6.173, 23.894], [4.233, 6.176, 23.83], [0.989, 9.75, 16.192], [7.038, 9.676, 23.881], [10.33, 9.617, 20.037], [2.465, 0.646, 18.659], [9.435, 4.431, 21.871], [4.186, 4.429, 21.874], [9.478, 6.175, 23.835], [10.514, 1.006, 18.179], [1.466, 7.92, 22.075], [7.034, 10.049, 17.489], [5.599, 9.676, 22.358], [6.858, 6.324, 17.978], [6.064, 8.326, 14.516], [6.715, 7.926, 22.064], [1.464, 6.212, 18.212], [3.553, 7.942, 14.842], [7.988, 5.856, 10.63], [4.037, 4.31, 13.748], [2.922, 5.957, 19.241], [1.58, 6.752, 14.654], [8.497, 2.717, 16.219], [10.481, 2.972, 13.22], [7.71, 0.535, 19.109], [8.381, 9.683, 16.113], [2.01, 2.83, 16.392], [0.643, 4.595, 18.296], [5.096, 5.572, 14.355], [4.732, 9.282, 15.243], [5.4, 1.195, 18.251], [4.93, 7.206, 13.806], [5.198, 9.712, 16.795], [10.009, 2.079, 15.717], [5.233, 7.364, 17.952], [8.528, 5.4, 14.928], [7.273, 1.613, 16.753], [8.567, 3.63, 17.775], [1.492, 2.509, 18.216], [10.412, 7.75, 14.583]]}, "run_times": ["melt and quench of 2 cells with the learned potential PET-MAD, 64 runs (168 atoms): 2,061 to 5,232 s each on 4 vCPUs (AMD EPYC, Intel Xeon).", "r²SCAN relaxation, 128 runs (168 atoms): 105 to 713 s each on 16 vCPUs (AMD EPYC, Intel Xeon).", "HSE06 single point, 3 runs (168 atoms): 410 to 518 s each on 16 vCPUs (AMD EPYC)."]}